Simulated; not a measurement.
{"material": "amorphous SiO₂/largely crystalline HfO₂ with an oxide layer of 75% Rb and 25% U", "family": "dipole layers between amorphous silica and largely crystalline hafnia", "design": {"dopant": "Rb", "codopant": "U", "share": 25}, "added_cations_1e14_per_cm2": {"Rb": 5.44, "U": 1.81}, "method": "Learned potentials made this structure. NEP89 quenched the two films, and PET-MAD relaxed them, and then, with every mass set to 25 u, melted the middle of the stack at 5000 K, held it at 3200 K for 4.5 ps, cooled it to 1400 K in 9 ps and then to 100 K, and relaxed it. r²SCAN at 500 eV (PAW, Γ point, dipole correction) then relaxed it for up to 12 steps, towards 0.12 eV/Å. Atoms tagged 0 stayed where the potentials put them, and those tagged 2 moved as one body. The undoped stacks' and crystalline oxides' values were calculated beforehand in the DFT code, with the same PAW files. A threshold shift is the vacuum step of a blank, which is the same stack with a layer of HfO₂, less this stack's.", "check_against_measurements": "This method missed its check: for six elements, differences between mean shifts were 0.32 V off, where 0.25 was allowed and predicting no change gives 0.44. That supports a large change's direction, and not its size. The other quantities are unchecked. No measured shift was compared for Rb. No measured shift was compared for U.", "limits": "There is no silicon channel, gate metal or fixed charge, and the layer was put at the interface by hand. The potentials have no explicit long-range electrostatics. PET-MAD's energies favour large dipoles more than r²SCAN's do, so it probably exaggerates differences between layers. The slab's free faces can set its gap. The melt's height is fixed by an assumed volume for each oxide, which the added thickness mostly repeats.", "note": "This is one small glass. Its step scatters from glass to glass by 0.6 to 1.2 V, depending on the layer, so only the mean of many is a prediction. A state's shares are as the DFT code divides it among the atoms, and another division would give other shares.", "zero_of_the_shifts": "The blank only adds HfO₂ to HfO₂, which should shift nothing, yet its vacuum step lies 0.26 ± 0.05 V from that of the stack with no layer, for an unknown cause. So the zero of these shifts is unsure by about that much, and those from the blank were mostly more negative than the measured ones.", "threshold_shift_of_all_cells_V": {"mean": -1.321, "standard_error": 0.109, "cells": 113, "mean_from_the_stack_with_no_layer": -1.048}, "r2SCAN": {"vacuum_step_hafnia_less_silica_eV": -0.106, "slab_gap_eV": 2.164, "highest_filled_state_shares": {"O": 0.92, "Si": 0.04, "Hf": 0.0, "Rb": 0.02, "U": 0.02}, "lowest_empty_state_shares": {"O": 0.1, "Si": 0.0, "Hf": 0.0, "Rb": 0.0, "U": 0.89}, "threshold_shift_V": -1.59, "largest_force_left_eV_per_angstrom": 0.107, "dopants": {"Rb": {"effective_coordination_number": 5.88, "oxygen_bond_angstrom": 2.934, "share_of_its_oxygens_on_Si": 0.68, "share_of_its_oxygens_on_Hf": 0.29}, "U": {"effective_coordination_number": 4.54, "oxygen_bond_angstrom": 2.032, "share_of_its_oxygens_on_Si": 0.27, "share_of_its_oxygens_on_Hf": 0.55}}, "Si_O_Si_bridges": 45, "oxygens_on_one_Si": 7, "O_O_bonds": 0}, "structure_from_the_learned_potentials": {"cell_angstrom": [10.5, 10.5, 30.0], "elements": "O O O O O Si Si O O O O O O O Si O O Si O O O Si Si Si Si O O Si O O O Si O Si O O O O O O O Si O O O Si O Si O O Si Si O O Si O Si O O Si Si O O O Si O Si O O Si O Si O O O O Hf Hf O Hf Hf O O O O O O O O Hf O O Hf Hf O Hf O Hf Hf O O O Hf O Hf Hf O Hf O Hf O O O O Hf O Hf Hf O Hf O Hf O Hf O O O O O O O O O O O O O O O Hf Hf Hf O O Rb Rb O O Rb U O O Rb Rb O O Rb O O U O", "tags": "00010000110000011110000101110100111110010010011010111110110100111001111021121221221111122221212221111121122211212212122211121112221211222121211211111111111111111", "positions_angstrom": [[8.595, 2.858, 5.372], [7.49, 2.323, 7.683], [4.572, 2.184, 7.967], [5.558, 7.15, 14.981], [8.938, 7.068, 8.624], [7.246, 3.088, 6.274], [4.482, 1.883, 6.378], [7.182, 4.684, 6.556], [5.53, 10.448, 8.962], [3.552, 0.772, 9.963], [0.291, 10.341, 8.037], [3.583, 8.041, 5.921], [9.866, 8.601, 6.331], [5.073, 6.066, 6.485], [10.054, 2.414, 5.975], [10.172, 4.633, 11.918], [4.855, 6.37, 11.424], [4.976, 1.456, 9.368], [5.85, 2.19, 10.506], [5.875, 2.416, 5.694], [7.478, 7.368, 6.522], [3.532, 6.531, 6.525], [8.811, 2.454, 8.605], [4.998, 8.338, 14.135], [6.568, 6.095, 7.059], [8.948, 3.649, 9.681], [1.148, 6.681, 13.296], [6.072, 2.915, 12.028], [2.935, 6.519, 8.045], [3.633, 4.705, 9.796], [10.207, 0.818, 5.637], [3.209, 9.513, 6.508], [2.445, 5.119, 12.043], [10.334, 8.644, 11.774], [1.251, 8.921, 14.912], [6.013, 1.981, 13.312], [8.963, 1.14, 9.517], [2.65, 5.409, 5.711], [6.499, 6.269, 8.68], [4.228, 8.615, 10.411], [4.184, 0.282, 6.133], [2.167, 3.931, 6.252], [1.145, 5.459, 9.975], [8.343, 9.506, 8.15], [10.048, 2.59, 7.585], [7.668, 6.817, 9.663], [4.822, 3.944, 12.094], [9.527, 10.202, 9.047], [8.068, 5.81, 10.822], [0.786, 3.398, 5.548], [3.911, 5.061, 11.359], [1.802, 8.149, 13.577], [10.006, 9.548, 10.408], [5.701, 8.533, 12.632], [0.897, 5.858, 11.721], [2.064, 4.099, 7.886], [4.055, 9.791, 9.362], [3.405, 8.141, 13.754], [1.741, 9.798, 5.913], [8.749, 4.395, 11.134], [8.673, 8.107, 7.355], [3.147, 9.31, 8.11], [0.054, 7.163, 11.157], [9.229, 8.83, 12.859], [0.985, 8.791, 16.512], [3.262, 2.797, 5.847], [2.335, 5.307, 8.957], [6.85, 8.011, 10.42], [7.948, 1.207, 15.375], [5.42, 7.851, 11.222], [9.969, 9.435, 16.703], [0.245, 10.005, 6.447], [3.847, 2.684, 24.561], [4.685, 2.704, 20.824], [4.97, 6.234, 20.988], [1.405, 2.683, 24.621], [8.755, 1.104, 20.515], [2.554, 4.432, 24.196], [9.055, 7.932, 22.607], [1.039, 9.874, 19.351], [10.466, 6.182, 23.097], [9.095, 9.687, 24.557], [2.172, 1.22, 19.373], [1.514, 4.373, 17.533], [10.212, 9.696, 21.025], [2.569, 9.508, 20.558], [5.378, 9.823, 14.733], [9.095, 2.686, 24.56], [6.653, 2.684, 24.614], [2.554, 0.932, 24.195], [6.334, 0.935, 22.796], [0.078, 8.037, 19.137], [7.8, 4.434, 24.188], [3.61, 4.565, 20.444], [1.405, 9.68, 24.62], [10.468, 2.684, 23.091], [9.057, 0.94, 22.603], [8.966, 0.649, 17.125], [3.823, 0.828, 20.444], [2.589, 6.403, 19.805], [10.133, 0.774, 18.993], [4.162, 1.513, 15.715], [2.554, 7.931, 24.197], [9.654, 6.186, 17.388], [0.747, 2.684, 18.745], [5.216, 6.184, 23.087], [6.33, 4.435, 22.797], [7.801, 7.933, 24.189], [6.199, 2.737, 16.93], [6.227, 2.812, 18.992], [3.807, 0.935, 22.609], [5.213, 0.872, 18.99], [6.654, 6.185, 24.613], [3.847, 9.687, 24.567], [8.989, 7.915, 20.456], [3.806, 7.938, 22.61], [3.772, 7.913, 20.488], [7.804, 0.935, 24.187], [1.082, 0.933, 22.805], [10.47, 9.682, 23.09], [1.859, 9.722, 17.503], [8.763, 4.432, 20.534], [5.036, 7.918, 18.915], [5.216, 2.684, 23.088], [10.356, 2.083, 16.895], [7.64, 6.206, 20.867], [1.99, 3.736, 19.975], [1.08, 4.435, 22.81], [1.407, 6.182, 24.628], [3.85, 6.184, 24.564], [7.762, 9.789, 20.365], [6.655, 9.685, 24.615], [7.414, 4.564, 18.878], [1.455, 7.27, 16.869], [9.052, 4.44, 22.604], [3.803, 4.438, 22.607], [9.095, 6.183, 24.568], [10.146, 2.626, 20.924], [1.082, 7.928, 22.808], [6.356, 9.54, 18.949], [5.216, 9.685, 23.091], [6.346, 6.209, 19.366], [7.484, 2.75, 20.762], [6.332, 7.935, 22.798], [3.689, 5.355, 15.745], [1.32, 2.431, 10.347], [1.342, 9.12, 12.328], [9.957, 4.201, 18.969], [8.21, 7.845, 15.196], [5.953, 1.175, 15.555], [7.874, 1.559, 18.649], [7.612, 3.54, 11.95], [7.534, 0.033, 11.992], [1.605, 1.245, 14.898], [6.981, 10.118, 17.17], [7.592, 7.768, 18.872], [8.567, 4.102, 16.095], [4.911, 4.575, 18.92], [10.145, 6.135, 20.881], [0.706, 6.001, 18.406], [5.047, 9.648, 20.933]]}, "structure_after_r2SCAN": {"cell_angstrom": [10.5, 10.5, 30.0], "elements": "O O O O O Si Si O O O O O O O Si O O Si O O O Si Si Si Si O O Si O O O Si O Si O O O O O O O Si O O O Si O Si O O Si Si O O Si O Si O O Si Si O O O Si O Si O O Si O Si O O O O Hf Hf O Hf Hf O O O O O O O O Hf O O Hf Hf O Hf O Hf Hf O O O Hf O Hf Hf O Hf O Hf O O O O Hf O Hf Hf O Hf O Hf O Hf O O O O O O O O O O O O O O O Hf Hf Hf O O Rb Rb O O Rb U O O Rb Rb O O Rb O O U O", "tags": "00010000110000011110000101110100111110010010011010111110110100111001111021121221221111122221212221111121122211212212122211121112221211222121211211111111111111111", "positions_angstrom": [[8.595, 2.858, 5.372], [7.49, 2.323, 7.683], [4.572, 2.184, 7.967], [5.437, 6.996, 15.03], [8.938, 7.068, 8.624], [7.246, 3.088, 6.274], [4.482, 1.883, 6.378], [7.182, 4.684, 6.556], [5.527, 10.435, 8.934], [3.564, 0.765, 9.959], [0.291, 10.341, 8.037], [3.583, 8.041, 5.921], [9.866, 8.601, 6.331], [5.073, 6.066, 6.485], [10.054, 2.414, 5.975], [10.135, 4.57, 11.877], [4.835, 6.34, 11.324], [4.977, 1.439, 9.342], [5.858, 2.22, 10.426], [5.875, 2.416, 5.694], [7.478, 7.368, 6.522], [3.532, 6.531, 6.525], [8.811, 2.454, 8.605], [4.897, 8.145, 14.116], [6.568, 6.095, 7.059], [8.908, 3.655, 9.665], [1.028, 6.607, 13.232], [6.014, 2.883, 11.966], [2.935, 6.519, 8.045], [3.607, 4.664, 9.781], [10.207, 0.818, 5.637], [3.209, 9.513, 6.508], [2.404, 5.098, 12.006], [10.33, 8.605, 11.733], [1.36, 8.887, 14.764], [5.85, 1.862, 13.155], [8.98, 1.145, 9.52], [2.65, 5.409, 5.711], [6.499, 6.269, 8.68], [4.264, 8.65, 10.458], [4.184, 0.282, 6.133], [2.167, 3.931, 6.252], [1.124, 5.474, 9.946], [8.343, 9.506, 8.15], [10.048, 2.59, 7.585], [7.671, 6.809, 9.665], [4.795, 3.94, 12.067], [9.527, 10.202, 9.047], [8.005, 5.774, 10.825], [0.786, 3.398, 5.548], [3.878, 5.048, 11.34], [1.799, 8.029, 13.457], [9.994, 9.525, 10.389], [5.77, 8.355, 12.694], [0.826, 5.821, 11.678], [2.064, 4.099, 7.886], [4.061, 9.781, 9.369], [3.389, 7.819, 13.54], [1.741, 9.798, 5.913], [8.692, 4.361, 11.129], [8.673, 8.107, 7.355], [3.147, 9.31, 8.11], [-0.082, 7.104, 11.125], [9.31, 8.898, 12.877], [0.814, 8.657, 16.282], [3.262, 2.797, 5.847], [2.335, 5.307, 8.957], [6.861, 8.007, 10.42], [7.603, 1.142, 15.156], [5.436, 7.814, 11.233], [9.832, 9.394, 16.345], [0.245, 10.005, 6.447], [3.41, 2.553, 24.229], [4.269, 2.575, 20.479], [4.544, 6.117, 20.654], [0.969, 2.552, 24.29], [8.337, 0.995, 20.183], [2.118, 4.302, 23.864], [8.618, 7.801, 22.275], [0.645, 9.742, 19.1], [10.03, 6.051, 22.765], [8.659, 9.556, 24.226], [1.773, 1.101, 19.08], [1.134, 4.248, 17.242], [9.778, 9.562, 20.704], [2.159, 9.397, 20.321], [5.022, 9.673, 14.672], [8.658, 2.556, 24.228], [6.217, 2.554, 24.282], [2.117, 0.801, 23.863], [5.898, 0.804, 22.464], [-0.329, 7.927, 18.831], [7.364, 4.303, 23.857], [3.198, 4.442, 20.124], [0.968, 9.55, 24.288], [10.031, 2.553, 22.759], [8.621, 0.81, 22.272], [8.659, 0.521, 16.828], [3.433, 0.694, 20.112], [2.181, 6.285, 19.46], [9.748, 0.64, 18.684], [3.798, 1.466, 15.332], [2.117, 7.8, 23.865], [9.235, 6.101, 17.186], [0.365, 2.561, 18.437], [4.779, 6.054, 22.755], [5.894, 4.304, 22.466], [7.365, 7.802, 23.857], [5.743, 2.684, 16.626], [5.821, 2.693, 18.704], [3.37, 0.804, 22.278], [4.83, 0.746, 18.634], [6.218, 6.054, 24.281], [3.411, 9.556, 24.235], [8.57, 7.791, 20.124], [3.369, 7.808, 22.278], [3.356, 7.794, 20.153], [7.367, 0.804, 23.855], [0.646, 0.802, 22.474], [10.033, 9.551, 22.759], [1.684, 9.423, 17.399], [8.347, 4.302, 20.201], [4.615, 7.78, 18.575], [4.78, 2.553, 22.756], [10.029, 1.969, 16.581], [7.215, 6.076, 20.546], [1.557, 3.653, 19.684], [0.644, 4.304, 22.478], [0.97, 6.051, 24.296], [3.413, 6.054, 24.232], [7.35, 9.682, 20.014], [6.218, 9.554, 24.283], [7.001, 4.437, 18.566], [1.053, 7.066, 16.531], [8.615, 4.309, 22.273], [3.366, 4.307, 22.275], [8.659, 6.053, 24.237], [9.722, 2.502, 20.591], [0.646, 7.798, 22.476], [5.951, 9.385, 18.624], [4.779, 9.554, 22.76], [5.934, 6.083, 19.042], [7.05, 2.618, 20.457], [5.895, 7.804, 22.466], [3.469, 5.135, 15.698], [1.352, 2.424, 10.305], [1.393, 8.984, 12.178], [9.554, 4.064, 18.631], [8.132, 7.628, 15.004], [5.593, 1.071, 15.359], [7.53, 1.532, 18.297], [7.568, 3.495, 11.952], [7.519, -0.007, 12.022], [1.21, 1.161, 14.546], [6.721, 9.986, 16.905], [7.182, 7.637, 18.559], [8.177, 3.985, 15.877], [4.495, 4.448, 18.595], [9.726, 6.0, 20.519], [0.312, 5.859, 18.146], [4.647, 9.509, 20.578]]}, "run_times": ["melt and quench of 2 cells with the learned potential PET-MAD, 64 runs (161 atoms): 2,244 to 7,553 s each on 4 vCPUs (AMD EPYC, Intel Xeon).", "r²SCAN relaxation, 122 runs (161 atoms): 326 to 2,683 s each on 16 vCPUs (AMD EPYC, Intel Xeon).", "HSE06 single point, 2 runs (161 atoms): 611 to 837 s each on 16 vCPUs (AMD EPYC)."]}